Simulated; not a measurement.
{"formula": "AgB2S4O16", "space_group": "P-1", "property": "refractive index and optical absorption", "method": {"name": "r²SCAN by independent particles, moved to HSE06's gap, without excitons, local fields, phonons or spin–orbit coupling", "program": "dft", "known_error": "We have no test on magnets, and in our tests on 54 other crystals with direct gaps over 1.2 eV, it missed the refractive index measured below the gap by 3% on average."}, "notes": ["The onsets share the error of HSE06's gap. We have no test on such magnets, and in our tests on 44 magnetic insulators of 3d metals HSE06 missed the measured gap by 0.7 eV on average.", "Coordinates of k are in the reciprocal axes of the conventional cell.", "The remaining notes are on the crystal's structure and ground state.", "r²SCAN can choose the wrong magnetic order, or give one to a crystal that really has none."], "caution": "Some of these results are doubtful; see the notes after them.", "values": {"refractive_index_at_long_wavelengths": 1.65, "electronic_permittivity": 2.72, "refractive_index_at_589_nm": 1.71, "refractive_index_at_589_nm_by_polarisation": {"at 40° from a": 1.59, "at 34° from b": 1.72, "at 48° from c": 1.81}, "birefringence_at_long_wavelengths": 0.133, "birefringence_at_589_nm": 0.222, "abbe_number": null, "onset_of_direct_absorption_at_1_per_μm_eV": 2.63, "onset_above_band_gap_eV": 0.21, "onset_of_direct_absorption_at_10_per_μm_eV": 3.09, "direct_absorption_at_589_nm_per_μm": 0, "efficiency_of_an_ideal_solar_cell_0.5_μm_thick_by_direct_absorption_percent": 9.0}, "structure": {"cell": {"a": 5.533, "b": 7.157, "c": 8.347, "alpha": 74.27, "beta": 69.74, "gamma": 85.89}, "sites": [["Ag", "1a", 0, 0, 0], ["B", "2i", 0.1031, 0.2705, 0.4766], ["S", "2i", 0.0865, 0.4361, 0.7351], ["S", "2i", 0.2686, 0.9943, 0.2981], ["O", "2i", 0.0804, 0.0784, 0.2137], ["O", "2i", 0.0769, 0.7063, 0.1082], ["O", "2i", 0.1152, 0.4334, 0.3237], ["O", "2i", 0.1668, 0.7965, 0.429], ["O", "2i", 0.2174, 0.3328, 0.5888], ["O", "2i", 0.2772, 0.5375, 0.7574], ["O", "2i", 0.2793, 0.1198, 0.4172], ["O", "2i", 0.478, 0.0326, 0.8117]], "relaxed_in": "r²SCAN", "starting_structure": "a guess, made by putting other elements into another crystal's structure, and relaxing or resizing it with learned potentials"}, "ground_state": {"method": "r²SCAN", "program": "dft", "energy_above_hull_meV_per_atom": 0, "magnetic_order": "ferromagnetic", "kind_of_order_is_decided_in_this_method": false}, "notes_on_the_results": {"notes": ["Every transition is moved up by 1.34 eV, which makes the least direct gap 2.55 eV, as in HSE06. The band gap in HSE06 is 2.41 eV, and without a phonon or the flip of a spin nothing is absorbed between the two.", "The transition across r²SCAN's least direct gap, at the zone-boundary point k = (0.5, 0, 0.5), is forbidden or nearly so: its Kane energy 2|p|²/m is under 0.01 eV. No transition at that point up to 3.0 eV higher has a mean Kane energy of 1 eV.", "Some polarisation reaches 1 per μm at 2.59 eV, and each has done so by 7.97 eV. But they don't all reach it at once until 8.48 eV.", "Up to 10 eV, the mean ε₂, smoothed, has peaks of 1.3 at 3.3 eV, 1.0 at 3.9 eV and 0.63 at 5.1 eV.", "The mean index rises by 0.1070 from 656 to 486 nm, for an Abbe number of 6.6, which doesn't count, since the crystal absorbs at or near those wavelengths.", "Sunlight (AM1.5G) offers 7.3 mA/cm² above the band gap of 2.41 eV, of which a film 500 nm thick on a mirror, with no reflection at its front, absorbs 4.7 by direct transitions. With only the radiative loss of a perfect absorber with that gap, a film's efficiency would be 9.0%. That is as uncertain as the absorption near the edge.", "The shift exceeds the gap that it corrects, so the strength of the absorption near the edge is uncertain. Where that absorption is strong, the index is uncertain too, even at long wavelengths. In a magnet one shift for all transitions is crude, and those within an ion's own shell, which colour many such crystals, are missing.", "The remaining notes are on the crystal's structure and ground state.", "The magnetic order is undecided, since the lowest states are too close to rank with confidence.", "The gap depends on the order: in r²SCAN and on the same k-points, another state, with opposed spins and no net moment, has a gap that is 0.06 eV wider.", "Without a U, the gap in r²SCAN of a compound with moments on an open d shell can be several times too narrow."]}, "run_times": {"this_property": ["HSE06 single point with band energies (23 atoms, 36 k-points, bands at 7 k-points, spin-polarised): 76 s on 16 vCPUs (AMD EPYC).", "r²SCAN single point with independent-particle optics, 2 runs (23 atoms, 168 k-points, spin-polarised): 60 s (1 k-point for the optics, 30 empty bands) and 14 min (66 empty bands) on 16 vCPUs (AMD EPYC).", "Together these used 4.3 vCPU-hours."]}}